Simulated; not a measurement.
{"formula": "FrSr2Nb3O10", "space_group": "P4/mmm", "property": "spin–orbit splittings at the band edges", "method": {"name": "r²SCAN with spin–orbit coupling", "program": "dft", "known_error": "In our tests on 11 semiconductors with no atom heavier than tellurium, r²SCAN's split-off energies were typically 5% under the measured ones (in Carrier and Wei, arXiv:cond-mat/0403409), while its gaps are usually too narrow, and its spin splittings have had only one test against measurement (Sakano et al., arXiv:1205.3005)."}, "notes": ["The bands, and so the gap, were made self-consistent with spin–orbit coupling, with no atom moved.", "The crystal has an inversion, which with time reversal keeps every level twofold, so no band's spins are split.", "Coordinates of k are in the reciprocal axes of the conventional cell.", "The remaining notes are on the crystal's structure and ground state.", "Nearly all the compounds of Fr from which the hull is built are copies of like elements' compounds, so a missing competing phase is likelier than usual.", "The gap in r²SCAN is typically 20 to 30% too narrow, by our tests."], "values": {"r²SCAN_gap_without_the_coupling_eV": 1.96, "r²SCAN_gap_with_the_coupling_eV": 1.96, "valence_top_at": "A", "conduction_bottom_at": "near k = (0, 0, 0.1)", "valence_spin_splitting_meV": 0, "valence_spin_splitting_coefficient_α_eV_Å": 0, "conduction_spin_splitting_meV": 0, "conduction_spin_splitting_coefficient_α_eV_Å": 0}, "structure": {"cell": {"a": 3.949, "c": 15.52}, "sites": [["Fr", "1a", 0, 0, 0], ["Sr", "2g", 0, 0, 0.3572], ["Nb", "1d", 0.5, 0.5, 0.5], ["Nb", "2h", 0.5, 0.5, 0.2203], ["O", "2e", 0, 0.5, 0.5], ["O", "2h", 0.5, 0.5, 0.1068], ["O", "2h", 0.5, 0.5, 0.3745], ["O", "4i", 0, 0.5, 0.2464]], "relaxed_in": "r²SCAN", "starting_structure": "a guess, made by putting other elements into another crystal's structure, with its cell estimated from like compounds, by learned potentials and a fit to DFT's volumes"}, "ground_state": {"method": "r²SCAN", "program": "dft", "energy_above_hull_meV_per_atom": 0, "magnetic_order": "none"}, "notes_on_the_results": {"notes": ["Without the coupling, neither edge is a threefold level that lies clear of the other bands, so no split-off energy is given."]}, "run_times": {"this_property": ["r²SCAN+SOC single point with band energies (16 atoms, 32 k-points, with a search for the band edges over many further k-points): 3.1 min on 16 vCPUs (AMD EPYC)."]}}